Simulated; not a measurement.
{"formula": "C8H6S2", "space_group": "P2_1/c", "property": "spin–orbit splittings at the band edges", "method": {"name": "r²SCAN with spin–orbit coupling", "program": "dft", "known_error": "In our tests on 11 semiconductors with no atom heavier than tellurium, r²SCAN's split-off energies were typically 5% under the measured ones (in Carrier and Wei, arXiv:cond-mat/0403409), while its gaps are usually too narrow, and its spin splittings have had only one test against measurement (Sakano et al., arXiv:1205.3005)."}, "notes": ["The bands, and so the gap, were made self-consistent with spin–orbit coupling, with no atom moved.", "The crystal has an inversion, which with time reversal keeps every level twofold, so no band's spins are split.", "Coordinates of k are in the reciprocal axes of the conventional cell.", "The remaining notes are on the crystal's structure and ground state.", "In a crystal of molecules, the gap in r²SCAN+rVV10 was typically 35 to 45% narrower than by G₀W₀ in our tests."], "values": {"r²SCAN_gap_without_the_coupling_eV": 2.58, "r²SCAN_gap_with_the_coupling_eV": 2.58, "valence_top_at": "Γ", "conduction_bottom_at": "near k = (0.49, 0.45, 0)", "valence_spin_splitting_meV": 0, "valence_spin_splitting_coefficient_α_eV_Å": 0, "conduction_spin_splitting_meV": 0, "conduction_spin_splitting_coefficient_α_eV_Å": 0}, "structure": {"cell": {"a": 7.493, "b": 5.697, "c": 8.933, "beta": 105.48}, "sites": [["C", "4e", 0.0743, 0.0196, 0.0687], ["C", "4e", 0.1008, 0.2052, 0.1713], ["C", "4e", 0.2627, 0.1823, 0.2955], ["C", "4e", 0.3592, 0.5191, 0.7863], ["H", "4e", 0.0068, 0.147, 0.6574], ["H", "4e", 0.3066, 0.1891, 0.8873], ["H", "4e", 0.4869, 0.5819, 0.8633], ["S", "4e", 0.2527, 0.6817, 0.626]], "relaxed_in": "r²SCAN+rVV10", "starting_structure": "a measured one from the Crystallography Open Database"}, "ground_state": {"method": "r²SCAN+rVV10", "program": "dft", "energy_above_hull_meV_per_atom": 193, "magnetic_order": "none"}, "notes_on_the_results": {"notes": ["Without the coupling, neither edge is a threefold level that lies clear of the other bands, so no split-off energy is given."]}, "run_times": {"this_property": ["r²SCAN single point (32 atoms, 24 k-points): 8 s on 4 vCPUs (Intel Xeon).", "r²SCAN single point (32 atoms, 120 k-points): 15 s on 16 vCPUs (Intel Xeon).", "r²SCAN single point with band energies, 3 runs (32 atoms, 24 k-points): from 5 s (bands at 30 k-points) to 11 s (bands at 85 k-points) on 16 vCPUs (AMD EPYC), summing to 22 s.", "r²SCAN+SOC single point with band energies (32 atoms, 24 k-points, with a search for the band edges over many further k-points): 16 s on 16 vCPUs (AMD EPYC).", "Together these used 15 vCPU-minutes."]}}